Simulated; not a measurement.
{"step": "Ti(CH3)(Cp)* → Ti(CH3)* + (Cp)*", "abbreviations": {"Cp": "cyclopentadienyl, C5H5"}, "face": "C54-TiSi₂(111)", "about": "Part of a network of reactions for the thermal atomic layer deposition of TiSi2 on itself. The slab was cut from the crystal at rev-vdW-DF2's lattice (a = 4.805, b = 8.267, c = 8.541 Å), and is 6.9 Å thick, with its lowest 42% of atoms held and Si outermost. In rev-vdW-DF2 it had the lowest surface energy of 26 endings of 9 low-index faces that aren't polar, each in its smallest cell, at chemical potentials midway between those of the film's equilibria with its two neighbouring solids. In rev-vdW-DF2's tests of this slab with Cl, CO and an adatom, a finer k-mesh than the energies' moved an energy of adsorption by up to 0.01 eV (1.1%), a wider cell (where the site was the same) by 0.006 eV (0.5%), and more held layers by 0.04 eV (3.5%), where the percentages are of those energies' mean size. The film is taken to be this form of the crystal, though it may grow in another, or be amorphous.", "method": "Plane-wave PAW DFT in our DFT code. rev-vdW-DF2 made the structures and vibrations, from starts that learned potentials proposed, and r²SCAN+rVV10, optB88-vdW and RPBE are single points on those structures. optB88-vdW is close kin to rev-vdW-DF2, so their agreement shows little, and RPBE has no dispersion, so it binds large fragments too weakly. A star marks what is adsorbed. Each fragment is alone in its cell on a clean face, where a film that grows is crowded and rough. Energies are electronic, with no zero-point energy unless they say so. The slab is Ti24Si48, with its lowest 30 atoms held, in a cell of 1.36 nm² by 25 Å, with a dipole correction. Its k-mesh is 2×2 shifted for structures and 3×3 for energies, which are extrapolated from a Gaussian smearing of 0.2 eV. Each energy had a search for lower electronic states. rev-vdW-DF2's also tested for a magnet, and the other methods have spin only where it found one. Wavenumbers are with the slab held still, so by the reduced mass the stretch of a bond to one of its atoms is too low, by up to about half where that atom is much the lighter. Reactants and products are each at their lowest found, and apart, from runs that aren't among those timed here. Atoms count as bonded within 1.22 times the sum of their covalent radii plus 0.1 Å, and hollows of different stacking aren't told apart.", "search": "The learned potential PET-MAD began 64 scans, and refined the lowest, which it also tried at 24 other places. Another learned potential climbed from 32 copies of the lowest tops. DFT tried 3 of the lowest paths, and a lower one may exist. Moves between sites and conformers are taken to be faster than the step. One calculator jumped between all these structures, which is the likely cause of any warning on its trajectory's energy.", "known_errors": ["Against 15 barriers of small molecules on Ru, Rh, Ir and NiAl, derived from measurements (three are those of functionals that match molecular beams, one of them RPBE), the mean absolute error was 0.41 eV (46% of the mean size) in rev-vdW-DF2, 0.50 (55%) in r²SCAN+rVV10, 0.35 (39%) in optB88-vdW and 0.16 (18%) in RPBE. On average rev-vdW-DF2 put the 7 from the gas 0.56 eV (77%) too low, the 5 splittings on the surface 0.29 eV (31%) too low and the 3 recombinations 0.28 eV (22%) too high. In rev-vdW-DF2, 29 differences between them of over 0.2 eV (0.87 on average) were 58% off, and 86% had the right sign. So rev-vdW-DF2 missed our pass mark (0.2 eV and 25%, with differences under 50% off and 85% right in sign). RPBE met it. Trends between faces are barely tested. No measured case had a halogen, a precursor or a large ligand, or was on Mo or a silicide.", "In all 26 whole reactions that were checked against tabulated enthalpies (of metal halides, carbonyls and RuO₄), all four methods put the way from the gaseous precursor to the film too far uphill, by a mean 1.6 to 1.9 eV a molecule (47% to 57% of the mean size). Their spread doesn't show this error, and how it's shared among the steps is unknown.", "A random 162 steps were searched again on PET-MAD alone, about three times as hard and from another seed. In rev-vdW-DF2 its top was over 0.1 eV lower (about 14% of a typical barrier) in 24, and that much higher in 11. Only 10 of the lower ones were converged saddles that lead to the products, and those were at most 0.5 eV lower.", "As a test of the program alone, VASP made r²SCAN+rVV10 single points on the same structures for 1099 steps of smaller fragments without spin. Its barriers differed from our DFT code's by a mean 0.004 eV (0.6% of their mean size), and by at most 0.03."], "outcome": "The top is a saddle that was converged on DFT's forces, with a negative curvature along its mode. DFT relaxations from its two sides gave the structures before and after it. Those could stop at 0.05 eV/Å, so either may be a shelf and no true minimum.", "top_above_the_reactants_eV": {"rev-vdW-DF2": 1.47, "r²SCAN+rVV10": 1.55, "optB88-vdW": 1.37, "RPBE": 1.31, "range": "0.24 eV, 17% of their mean size (0.18 eV without RPBE)"}, "reaction_energy_eV": {"rev-vdW-DF2": 0.67, "r²SCAN+rVV10": 0.71, "optB88-vdW": 0.52, "RPBE": 0.4, "range": "0.31 eV, 54% of their mean size (0.19 eV without RPBE)", "signs": "agree"}, "rates": {"about": "By transition-state theory, at kT/h over the highest in free energy of the top and the two sides, with no tunnelling, diffusion or count of equivalent paths. Where two fragments meet, a constant is per site, and is to be multiplied by both coverages. The adsorbate's atoms vibrate harmonically on a rigid slab, with imaginary modes and those under 50 cm⁻¹ raised to that, which understates the entropy of what is loosely bound.", "°C": [200, 300, 400], "forward": {"rev-vdW-DF2_zero_point_change_to_the_top_eV": -0.12, "rev-vdW-DF2_prefactor_over_the_top_at_300_°C_per_s": "7.3e+13", "log10_rate_constant_per_s": {"rev-vdW-DF2": [-0.7, 2.0, 3.9], "r²SCAN+rVV10": [-1.5, 1.3, 3.3], "optB88-vdW": [0.4, 2.9, 4.6], "RPBE": [1.1, 3.4, 5.1], "range": [2.6, 2.1, 1.8], "range_without_RPBE": [1.9, 1.6, 1.3]}}, "backward": {"rev-vdW-DF2_zero_point_change_to_the_top_eV": -0.07, "rev-vdW-DF2_prefactor_over_the_top_at_300_°C_per_s": "4.6e+12", "log10_rate_constant_per_s": {"rev-vdW-DF2": [4.8, 6.2, 7.2], "r²SCAN+rVV10": [4.4, 5.8, 6.9], "optB88-vdW": [4.2, 5.7, 6.8], "RPBE": [3.6, 5.2, 6.3], "range": [1.2, 1.0, 0.9], "range_without_RPBE": [0.6, 0.5, 0.4]}}}, "in_rev-vdW-DF2": {"apart": {"Ti(CH3)(Cp)*": "Ti to 4 Si and 1 Ti; C to 1 Ti; H to 1 Ti", "Ti(CH3)*": "Ti to 4 Si and 2 Ti", "(Cp)*": "C to 1 Ti (×5)"}, "along_the_path": {"before": {"eV_against_the_top_on_the_structures_mesh": -1.38, "parting_Ti1–C14_Å": 2.37, "bonded": "Ti to 4 Si and 2 Ti; C to 1 Ti; H to 1 Ti"}, "top": {"eV_against_the_top_on_the_structures_mesh": 0.0, "parting_Ti1–C14_Å": 2.36, "bonded": "Ti to 4 Si and 2 Ti; C to 1 Si"}, "after": {"eV_against_the_top_on_the_structures_mesh": -0.46, "parting_Ti1–C14_Å": 3.37, "bonded": "Ti to 4 Si and 2 Ti; C to 1 Si"}}, "at_the_top": {"bonds_to_the_slab_Å": {"Ti1–Si(s)": [2.59, 2.65, 2.73, 3.11], "Ti1–Ti(s)": [2.86, 3.34], "C8–Si(s)": [2.39]}, "own_bonds_Å": {"Ti1–C2": 2.14, "C6–C8": 1.43, "C8–C10": 1.44, "C10–C12": 1.39, "Ti1–C14": 2.36, "C6–C14": 1.42, "C12–C14": 1.45}, "bader_charge_e": 0.44, "bader_charges_e": {"Ti1": 1.37, "C2": -0.46, "C6": -0.07, "C8": -0.2, "C10": -0.04, "C12": -0.09, "C14": -0.25}, "work_function_eV": {"clean": 4.68, "with_it": 4.47}, "d_band_centre_of_the_bonded_atoms_when_clean_eV": 1.08, "largest_move_of_a_slab_atom_Å": 0.17, "wavenumbers_cm-1": "45i 61 65 73 96 110 140 145 184 192 204 225 397 434 487 568 583 670 704 739 794 814 839 859 969 991 1028 1045 1092 1102 1226 1312 1332 1355 1376 1389 1420 2872 2948 3012 3047 3056 3119 3130 3135", "structure_Å": "Ti1 0.00 0.00 0.98; C2 1.47 0.38 2.49; H3 2.52 0.50 2.22; H4 1.13 1.32 2.97; H5 1.41 -0.43 3.24; C6 -2.94 -0.45 2.33; H7 -3.55 0.45 2.27; C8 -3.44 -1.79 2.24; H9 -4.48 -2.04 2.43; C10 -2.34 -2.67 2.54; H11 -2.38 -3.76 2.55; C12 -1.21 -1.90 2.80; H13 -0.23 -2.28 3.10; C14 -1.57 -0.50 2.67; H15 -1.04 0.34 3.14; Ti(s) 0.34 0.23 -1.84; Ti(s) -2.67 -0.41 -0.98; Si(s) -0.82 -2.03 -0.51; Si(s) 2.05 1.77 -0.53; Si(s) 1.51 -2.06 0.01; Si(s) -1.55 1.84 0.02; Si(s) -4.22 -2.20 0.02"}}, "notes_on_the_results": {"doubts": ["(Cp)* moves an atom of the slab by 1.39 Å, so it doesn't simply lie on the face as that was cut."]}, "run_times": ["a search for a fragment's poses with the learned potential PET-MAD (87 atoms): 525 s on 16 vCPUs (AMD EPYC).", "a search for a step's saddles with the learned potential PET-MAD (87 atoms): 2,862 s on 16 vCPUs (AMD EPYC).", "rev-vdW-DF2 search for a saddle and its ends in our DFT code, with the learned potential PET-MAD choosing the steps, 2 runs (87 atoms): 1,608 to 1,832 s each on 16 vCPUs (AMD EPYC, Intel Xeon).", "rev-vdW-DF2 relaxation of a slab in our DFT code (72 atoms): 25 s on 16 vCPUs (AMD EPYC).", "rev-vdW-DF2 single point on a slab in our DFT code, with a search for lower electronic states, 3 runs (72 to 87 atoms): 14 to 272 s each on 16 vCPUs (AMD EPYC).", "r²SCAN+rVV10 single point on a slab in our DFT code, with a search for lower electronic states, 2 runs (72 to 87 atoms): 85 to 124 s each on 16 vCPUs (AMD EPYC).", "optB88-vdW single point on a slab in our DFT code, with a search for lower electronic states, 2 runs (72 to 87 atoms): 27 to 41 s each on 16 vCPUs (AMD EPYC).", "RPBE single point on a slab in our DFT code, with a search for lower electronic states, 2 runs (72 to 87 atoms): 19 to 48 s each on 16 vCPUs (AMD EPYC, Intel Xeon).", "searches for saddles and their ends with a learned potential, and not DFT (87 atoms): 13 s on one shared H100.", "rev-vdW-DF2 force constants of an adsorbate by finite differences in our DFT code, 3 runs (87 atoms): 346 to 919 s each on 16 vCPUs (AMD EPYC, Intel Xeon)."]}